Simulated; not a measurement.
{"series": "Rh on Li's site in different crystals", "what_changes": "the host, in order of its band gap", "about": "These values are gathered from the members' own records, and the series may have further members that aren't given here. A pair of members is compared in the methods that have both. The methods disagree on it if two put it in opposite orders, each by more than any stated margin, and it's otherwise too close to tell if one is within that margin. Signs are counted likewise. A percentage is null where the mean size is within the margin. Agreement between methods doesn't show that they're right.", "quantities": [{"quantity": "the donor level, at which it stops being positive, in eV below the conduction-band bottom", "methods_and_checks": ["Each member is one guest atom in a supercell at one k-point, corrected for the cell's size, and usually by a larger cell in r²SCAN, which in narrow gaps has four. With VASP its structures were searched for in PBEsol and relaxed in r²SCAN, with rVV10 where that is named. The hybrids HSE06 and DD-RSH-CAM, in our DFT code, start mainly from those and from each other's, and r²SCAN's levels are set against HSE06's band edges, so the three aren't independent. Spin–orbit coupling is left out. Where an element has several sites, members may be on different ones. A value that isn't settled is left out, and the members' own records have further doubts. On 104 measured levels r²SCAN was 14% of the gap off on average, which passed our mark. It missed on 3d metals on a site and in Ge. On 105 measured levels HSE06 was 13% of the gap off on average, which passed our mark. It missed on 3d metals on a site, on interstitials and in Ge. On 98 measured levels DD-RSH-CAM was 16% of the gap off on average, which passed our mark. It missed on 3d metals on a site, on interstitials, in Ge, on single acceptors, on interstitial hydrogen and on 3d metals. The tests of the method as it's run here weren't blind: the calculation, and our rules for which values count, were refined after results on those cases had been seen, though nothing was fitted to them. In earlier blind tests against measurement, all three passed our mark on hydrogen and missed it on single donors, and r²SCAN passed it on 3d metals and missed it on single acceptors. A level in the gap is never negative, so the tally of signs says nothing here."], "members": [{"member": "LiNbO3 (R3c)", "note": "It is (+2/0) in r²SCAN and DD-RSH-CAM.", "r²SCAN": 1.26, "HSE06": 1.32, "DD-RSH-CAM": 1.83}, {"member": "LiTaO3 (R3c)", "note": "It is (+2/0) in r²SCAN and DD-RSH-CAM.", "r²SCAN": 1.67, "HSE06": 1.63, "DD-RSH-CAM": 2.15}], "agreement": {"margin": 0.05, "all methods": {"on_each_member's_sign": {"agree": 2, "disagree": 0}, "on_each_pair's_order": {"agree": 1, "disagree": 0}}, "HSE06 against r²SCAN": {"on_each_member's_sign": {"agree": 2, "disagree": 0}, "on_each_pair's_order": {"agree": 1, "disagree": 0}, "mean_difference": 0.01, "mean_absolute_difference_as_percent_of_the_mean_size": 3.4, "mean_absolute_difference_in_changes_between_members_as_percent_of_their_mean_size": 24.4}, "DD-RSH-CAM against r²SCAN": {"on_each_member's_sign": {"agree": 2, "disagree": 0}, "on_each_pair's_order": {"agree": 1, "disagree": 0}, "mean_difference": 0.525, "mean_absolute_difference_as_percent_of_the_mean_size": 35.8, "mean_absolute_difference_in_changes_between_members_as_percent_of_their_mean_size": 22.0}}}, {"quantity": "the acceptor level, at which it turns negative, in eV above the valence-band top", "methods_and_checks": ["Each member is one guest atom in a supercell at one k-point, corrected for the cell's size, and usually by a larger cell in r²SCAN, which in narrow gaps has four. With VASP its structures were searched for in PBEsol and relaxed in r²SCAN, with rVV10 where that is named. The hybrids HSE06 and DD-RSH-CAM, in our DFT code, start mainly from those and from each other's, and r²SCAN's levels are set against HSE06's band edges, so the three aren't independent. Spin–orbit coupling is left out. Where an element has several sites, members may be on different ones. A value that isn't settled is left out, and the members' own records have further doubts. On 104 measured levels r²SCAN was 14% of the gap off on average, which passed our mark. It missed on 3d metals on a site and in Ge. On 105 measured levels HSE06 was 13% of the gap off on average, which passed our mark. It missed on 3d metals on a site, on interstitials and in Ge. On 98 measured levels DD-RSH-CAM was 16% of the gap off on average, which passed our mark. It missed on 3d metals on a site, on interstitials, in Ge, on single acceptors, on interstitial hydrogen and on 3d metals. The tests of the method as it's run here weren't blind: the calculation, and our rules for which values count, were refined after results on those cases had been seen, though nothing was fitted to them. In earlier blind tests against measurement, all three passed our mark on hydrogen and missed it on single donors, and r²SCAN passed it on 3d metals and missed it on single acceptors. A level in the gap is never negative, so the tally of signs says nothing here."], "members": [{"member": "LiNbO3 (R3c)", "note": "It is (0/−2) in each method.", "r²SCAN": 4.15, "HSE06": 4.49, "DD-RSH-CAM": 5.53}, {"member": "LiTaO3 (R3c)", "note": "It is (0/−2) in each method.", "r²SCAN": 4.42, "HSE06": 4.63, "DD-RSH-CAM": 5.74}], "agreement": {"margin": 0.05, "all methods": {"on_each_member's_sign": {"agree": 2, "disagree": 0}, "on_each_pair's_order": {"agree": 1, "disagree": 0}}, "HSE06 against r²SCAN": {"on_each_member's_sign": {"agree": 2, "disagree": 0}, "on_each_pair's_order": {"agree": 1, "disagree": 0}, "mean_difference": 0.275, "mean_absolute_difference_as_percent_of_the_mean_size": 6.4, "mean_absolute_difference_in_changes_between_members_as_percent_of_their_mean_size": 48.1}, "DD-RSH-CAM against r²SCAN": {"on_each_member's_sign": {"agree": 2, "disagree": 0}, "on_each_pair's_order": {"agree": 1, "disagree": 0}, "mean_difference": 1.35, "mean_absolute_difference_as_percent_of_the_mean_size": 31.5, "mean_absolute_difference_in_changes_between_members_as_percent_of_their_mean_size": 22.2}}}, {"quantity": "formation energy from the elements at 0 K, with the Fermi level in mid-gap, in eV", "methods_and_checks": ["The guest comes from its element at 0 K, and any atom that it replaces returns to its own, so no compound limits their chemical potentials. The Fermi level is in the middle of HSE06's gap, and each method has its own lowest charge there. The elements have r²SCAN's structures and magnetic orders in each method, but for weak moments and moves worth under 0.05 eV, and any change that r²SCAN found in a larger supercell is added in each. Unless it's noted otherwise, the r²SCAN and rev-vdW-DF2 values are VASP's, shifted by our DFT code's difference from it on single points in r²SCAN. The HSE06 value comes from the same code and supercells as its levels, with no dispersion forces. The rev-vdW-DF2 value comes from single points in VASP on r²SCAN's structures and spins, at each charge within 0.5 eV of the lowest in r²SCAN. HSE06's and rev-vdW-DF2's formation energies haven't been checked against measurements."], "members": [{"member": "LiNbO3 (R3c)", "r²SCAN": 2.53, "rev-vdW-DF2": 2.85}, {"member": "LiTaO3 (R3c)", "note": "HSE06's value rests on elemental Rh, and a hybrid is poorly suited to a metal with partly filled d bands.", "r²SCAN": 3.21, "HSE06": 2.64, "rev-vdW-DF2": 3.45}], "agreement": {"margin": 0.1, "all methods": {"on_each_member's_sign": {"agree": 2, "disagree": 0}, "on_each_pair's_order": {"agree": 1, "disagree": 0}}, "rev-vdW-DF2 against r²SCAN": {"on_each_member's_sign": {"agree": 2, "disagree": 0}, "on_each_pair's_order": {"agree": 1, "disagree": 0}, "mean_difference": 0.28, "mean_absolute_difference_as_percent_of_the_mean_size": 9.8, "mean_absolute_difference_in_changes_between_members_as_percent_of_their_mean_size": 11.8}}}]}